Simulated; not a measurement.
{"formula": "CdZnGa4S8", "space_group": "P-4", "property": "refractive index and optical absorption", "method": {"name": "r²SCAN by independent particles, moved to HSE06's gap, without excitons, local fields, phonons or spin–orbit coupling", "program": "dft", "known_error": "In our tests on 54 crystals with direct gaps over 1.2 eV, it missed the refractive index measured below the gap by 3% on average, while Abbe numbers were about a quarter too high, and absorption near the edge was often only half the measured."}, "notes": ["The onsets share the error of HSE06's gap. In our tests on 150 semiconductors to which it gave 1 to 4 eV, HSE06 missed the measured gap by 0.3 eV on average, and was up to about 1 eV too narrow in ionic ones.", "The remaining notes are on the crystal's structure and ground state.", "The gap in r²SCAN is typically 20 to 30% too narrow, by our tests."], "values": {"refractive_index_at_long_wavelengths": 2.32, "electronic_permittivity": 5.39, "refractive_index_at_589_nm": 2.43, "birefringence_at_long_wavelengths": 0.001, "birefringence_at_589_nm": 0.002, "abbe_number": 17, "onset_of_direct_absorption_at_1_per_μm_eV": 3.42, "onset_above_band_gap_eV": 0.02, "onset_of_direct_absorption_at_10_per_μm_eV": 4.25, "direct_absorption_at_589_nm_per_μm": 0, "efficiency_of_an_ideal_solar_cell_0.5_μm_thick_by_direct_absorption_percent": 1.5}, "structure": {"cell": {"a": 5.443, "c": 10.344}, "sites": [["Cd", "1a", 0, 0, 0], ["Zn", "1d", 0.5, 0.5, 0.5], ["Ga", "1b", 0, 0, 0.5], ["Ga", "1c", 0.5, 0.5, 0], ["Ga", "2g", 0, 0.5, 0.2545], ["S", "4h", 0.2443, 0.2434, 0.3729], ["S", "4h", 0.2665, 0.2701, 0.8617]], "relaxed_in": "r²SCAN", "starting_structure": "a calculated one from the Materials Project"}, "ground_state": {"method": "r²SCAN", "program": "dft", "energy_above_hull_meV_per_atom": 7, "magnetic_order": "none"}, "notes_on_the_results": {"notes": ["Every transition is moved up by 0.60 eV, which makes the least direct gap 3.40 eV, as in HSE06. That is also its band gap.", "The transition across r²SCAN's least direct gap, at Γ, is allowed: its Kane energy 2|p|²/m is 9.42 eV, as a mean over polarisations (9.3 across c and 9.7 along c). That is summed over the 3 transitions within about 0.03 eV of the lowest.", "The polarisations' onsets lie close together: their spread, from where one reaches 1 per μm to where all do, is 0.01 eV.", "Up to 10 eV, the mean ε₂, smoothed by 0.1 eV, has a peak of 9.7 at 7.0 eV."]}, "run_times": {"this_property": ["HSE06 single point with band energies (14 atoms, 54 k-points, bands at 4 k-points): 24 s on 16 vCPUs (AMD EPYC).", "r²SCAN single point with independent-particle optics (14 atoms, 75 k-points, 124 bands, k·p interpolation between the k-points): 56 s on 4 vCPUs (Intel Xeon).", "r²SCAN single point with independent-particle optics (14 atoms, 75 k-points, 1 k-point for the optics, 27 empty bands): 30 s on 4 vCPUs (Intel Xeon).", "Together these used 12 vCPU-minutes."]}}